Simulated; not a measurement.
{"formula": "TiFe2Co5", "space_group": "I4/mmm", "property": "electric field gradients and quadrupole couplings", "method": {"name": "r²SCAN", "program": "dft", "known_error": "In our tests on 74 crystals, none a known magnet or with a U, 83 quadrupole couplings lay typically 10% from the measured ones, but small ones can be far off, and in four salts with nearly degenerate d orbitals Fe's Mössbauer splittings were mostly 1.6 to 3 times too large."}, "notes": ["The gradients are for atoms at rest. Vzz is the tensor's principal value of largest size. A coupling is the size of eQVzz/h, for the isotope's tabulated quadrupole moment Q (Stone, IAEA, INDC(NDS)-0833, 2021). A site's number counts its element's sites in the structure's order.", "The gradients are those of the magnetic state, whose order, uneven filling of the orbitals or slight distortion can give a site a gradient or an asymmetry that the structure's symmetry forbids. Where it makes a site's atoms differ, the largest is given. An NQR line leaves out the hyperfine field of that order, which would split it.", "The remaining notes are on the crystal's structure and ground state.", "r²SCAN puts the magnetic metals Cr, Fe and Co too low in energy beside many of their compounds, so one that has been made can seem unstable, most of all where that element is among its competing phases.", "r²SCAN can give a metal moments that are too large, or that the real one lacks, and can choose the wrong order."], "caution": "Some of these results are doubtful; see the notes after them.", "values": {"sites": {"Ti": {"Vzz_1e21_V_per_m2": 0.05, "asymmetry": 0.0, "isotope": "49Ti", "quadrupole_coupling_size_MHz": 0.303, "highest_NQR_line_MHz": 0.065}, "Fe": {"Vzz_1e21_V_per_m2": -0.09, "asymmetry": 0.0}, "Co1": {"Vzz_1e21_V_per_m2": 6.33, "asymmetry": 0.0, "Vzz_axis": "along c", "isotope": "59Co", "quadrupole_coupling_size_MHz": 64.3, "highest_NQR_line_MHz": 13.8}, "Co2": {"Vzz_1e21_V_per_m2": 0.68, "asymmetry": 0.08, "Vzz_axis": "along c", "isotope": "59Co", "quadrupole_coupling_size_MHz": 6.93, "highest_NQR_line_MHz": 1.48}}}, "structure": {"cell": {"a": 3.993, "c": 11.776}, "sites": [["Ti", "2a", 0, 0, 0], ["Fe", "4e", 0, 0, 0.2525], ["Co", "2b", 0, 0, 0.5], ["Co", "8g", 0, 0.5, 0.1304]], "relaxed_in": "r²SCAN", "starting_structure": "a calculated one from the Alexandria database"}, "ground_state": {"method": "r²SCAN", "program": "dft", "energy_above_hull_meV_per_atom": 46, "magnetic_order": "ferrimagnetic"}, "notes_on_the_results": {"notes": ["By Löwdin's projections, Co1's d orbitals hold 7.69 electrons, and dxy + dx²−y² − (dxz + dyz)/2 − dz² is +0.19, with z along the axis of Vzz; Co2's d orbitals hold 7.79 electrons, and dxy + dx²−y² − (dxz + dyz)/2 − dz² is +0.02, with z along the axis of Vzz. These counts move charge from anions to cations, so they compare only between sites with like neighbours, and to about 0.03 electron. A positive imbalance makes Vzz more positive, but uneven p orbitals, which aren't counted, often outweigh it.", "At Ti and Fe, a coarser mesh of k-points may change the gradient by up to a quarter, or by 0.04 × 10²¹ V/m² where it is small."]}, "run_times": {"this_property": ["r²SCAN single point with electric field gradients, 2 runs (8 atoms, spin-polarised): 28 s (2,048 k-points) and 98 s (4,608 k-points) on 16 vCPUs.", "r²SCAN single point (8 atoms, 972 k-points, spin-polarised): 1.9 min on 4 vCPUs (Intel Xeon).", "Together these used 41 vCPU-minutes."]}}